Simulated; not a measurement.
{"formula": "Cs2LaLuS4", "space_group": "P-3m1", "property": "orbital make-up of the electronic states", "method": {"name": "r²SCAN+rVV10, with Löwdin's projections of the states", "program": "our DFT code", "known_error": "In our tests on 61 crystals, our DFT code and VASP agreed within 0.05 eV on a centre and 1 point on a share nine times in ten, but another choice of orbitals often changes a share by 10 to 60% of itself, and typically moves a centre by 0.1 eV, or by 0.3 for an early metal's d and 0.7 for a metal's p."}, "notes": ["Our DFT code projects the states on free atoms' orbitals, made orthogonal by Löwdin's method, and our own script averages over energy, so counts and shares are approximate.", "A shell's centre is the mean energy of the middle 80% of its filled states, over all its element's atoms, and its marks are the means around their 10% and 90% points. Its count includes its share of the bonds, so a formally empty shell has one too.", "Energies are from the valence-band top, and states are counted down to −12 eV, or −17 for Cs 5p, La 5d, Lu 5d and S 3p. A shell may have gaps between its marks, so its centre is a mean and needn't be a level. Weight in a distant band can pull a mark far out, and the centre too.", "The shares of the highest filled and the lowest empty state are means over any states that are degenerate with them. Those within 0.3 eV can differ, since a flatter band nearby can outweigh that state.", "The rest of the states lies in shells that aren't named, such as most elements' outer s, or in no orbital, as between the atoms. Most metals' empty p shells aren't projected on, so their neighbours' counts and shares take in part of that weight.", "The empty d shell of Cs isn't projected on, so the other atoms' shares take in part of that weight.", "The d shells of La and Lu are wide enough to take in part of the neighbours' states, so their weight in the filled states can be too high.", "The f shell of La is empty in the free atom, so its count is mixed in from other states, and its weight in the filled states depends much on the projection.", "r²SCAN puts Lu's filled 4f levels too high, so their centre is too shallow.", "These states are calculated without spin–orbit coupling, which would split Cs 5p and Lu 4f.", "The remaining notes are on the crystal's structure and ground state.", "The gap in r²SCAN+rVV10 is typically 20 to 30% too narrow, by our tests."], "values": {"filled_shells": {"Cs 5p": {"electrons_per_atom": 5.9, "centre_eV": -7.83, "lower_mark_eV": -8.4, "upper_mark_eV": -7.5}, "La 5d": {"electrons_per_atom": 1.8, "centre_eV": null, "lower_mark_eV": null, "upper_mark_eV": -0.9}, "La 4f": {"electrons_per_atom": 0.2, "centre_eV": -0.75, "lower_mark_eV": -4.0, "upper_mark_eV": -0.3}, "Lu 5d": {"electrons_per_atom": 1.7, "centre_eV": null, "lower_mark_eV": null, "upper_mark_eV": -0.9}, "Lu 4f": {"electrons_per_atom": 14.0, "centre_eV": -3.66, "lower_mark_eV": -3.7, "upper_mark_eV": -3.6}, "S 3p": {"electrons_per_atom": 4.9, "centre_eV": -1.23, "lower_mark_eV": -2.4, "upper_mark_eV": -0.4}}, "shares_within_0.3_eV_of_the_valence_band_top_percent": {"S 3p": 92, "Lu 4f": 1, "Lu 5d": 1, "La 4f": 1, "the rest": 5}, "shares_within_0.3_eV_of_the_conduction_band_bottom_percent": {"La 5d": 57, "Lu 5d": 8, "S 3p": 8, "La 4f": 2, "the rest": 26}, "shares_of_the_highest_filled_state_percent": {"S 3p": 96, "Lu 4f": 2, "the rest": 2}, "shares_of_the_lowest_empty_state_percent": {"La 5d": 51, "Lu 5d": 14, "S 3p": 6, "the rest": 29}}, "structure": {"cell": {"a": 4.136, "c": 16.044}, "sites": [["Cs", "2d", "1/3", "2/3", 0.2569], ["La", "1a", 0, 0, 0], ["Lu", "1b", 0, 0, 0.5], ["S", "2d", "1/3", "2/3", 0.5858], ["S", "2d", "1/3", "2/3", 0.9]], "relaxed_in": "r²SCAN+rVV10", "starting_structure": "a calculated one from the Open Quantum Materials Database"}, "ground_state": {"method": "r²SCAN+rVV10", "program": "our DFT code", "energy_above_hull_meV_per_atom": 28, "magnetic_order": "none"}, "notes_on_the_results": {"notes": ["Part of La 5d lies far down, among the s bands, which pull its lower mark down to −10.9 eV, and can pull its centre too, which comes out at −2.66 eV, so neither is given as a value.", "Part of Lu 5d lies far down, among the s bands, which pull its lower mark down to −11.1 eV, and can pull its centre too, which comes out at −3.11 eV, so neither is given as a value.", "The highest energy at which Cs 5p holds most of the states is −7.41 eV, and the next band begins 3.70 eV above that."]}, "run_times": {"this_property": ["Our DFT code, r²SCAN+rVV10 single point with density of states (8 atoms, 147 k-points, 1,024-point k-mesh for the density of states): 20 s on 16 vCPUs (Intel Xeon)."]}}